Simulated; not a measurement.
{"formula": "Ba2Ag3InAl4", "space_group": "P-4m2", "property": "orbital make-up of the electronic states", "method": {"name": "r²SCAN, with Löwdin's projections of the states", "program": "our DFT code", "known_error": "In our tests on 61 crystals, our DFT code and VASP agreed within 0.05 eV on a centre and 1 point on a share nine times in ten, but another choice of orbitals often changes a share by 10 to 60% of itself, and typically moves a centre by 0.1 eV, or by 0.3 for an early metal's d and 0.7 for a metal's p."}, "notes": ["Our DFT code projects the states on free atoms' orbitals, made orthogonal by Löwdin's method, and our own script averages over energy, so counts and shares are approximate.", "A shell's centre is the mean energy of the middle 80% of its filled states, over all its element's atoms, and its marks are the means around their 10% and 90% points. Its count includes its share of the bonds, so a formally empty shell has one too.", "Energies are from the Fermi level, and states are counted down to −12 eV, or −17 for Ba 5p, In 5s, In 5p and Al 3p. A shell may have gaps between its marks, so its centre is a mean and needn't be a level. Weight in a distant band can pull a mark far out, and the centre too.", "Densities of states are of both spins, and are converged to about 5%, except beside narrow peaks and in dips. Those at the Fermi level are averaged over about 0.1 eV, so beside a steep edge they take in its tail.", "The rest of the states lies in shells that aren't named, such as most elements' outer s, or in no orbital, as between the atoms. Most metals' empty p shells aren't projected on, so their neighbours' counts and shares take in part of that weight.", "The empty d shell of Ba is projected on for the shares, and not for the counts.", "The d shell of Ba is wide enough to take in part of the neighbours' states, so its weight at the Fermi level can be too high.", "These states are calculated without spin–orbit coupling, which would split Ba 5p and In 5p."], "structure": {"cell": {"a": 4.623, "c": 11.355}, "sites": [["Ba", "2g", 0, 0.5, 0.2538], ["Ag", "1a", 0, 0, 0], ["Ag", "2g", 0, 0.5, 0.622], ["In", "1b", 0.5, 0.5, 0], ["Al", "1c", 0.5, 0.5, 0.5], ["Al", "1d", 0, 0, 0.5], ["Al", "2g", 0, 0.5, 0.8621]], "relaxed_in": "r²SCAN", "starting_structure": "a calculated one from the Alexandria database"}, "values": {"filled_shells": {"Ba 5p": {"electrons_per_atom": 6.0, "centre_eV": -13.38, "lower_mark_eV": -13.5, "upper_mark_eV": -12.6}, "Ag 4d": {"electrons_per_atom": 9.8, "centre_eV": -5.22, "lower_mark_eV": -5.9, "upper_mark_eV": -4.4}, "In 5s": {"electrons_per_atom": 1.1, "centre_eV": -5.91, "lower_mark_eV": -7.9, "upper_mark_eV": -2.4}, "In 5p": {"electrons_per_atom": 2.5, "centre_eV": -2.83, "lower_mark_eV": -6.6, "upper_mark_eV": -0.6}, "Al 3p": {"electrons_per_atom": 2.5, "centre_eV": -2.23, "lower_mark_eV": -6.6, "upper_mark_eV": -0.3}}, "states_at_the_fermi_level_per_eV_per_atom": 0.51, "mean_states_per_eV_per_atom_in_ranges_from_the_fermi_level": {"−1.5 to 0 eV": 0.5, "−0.3 to 0 eV": 0.6, "0 to 0.3 eV": 0.48, "0 to 1.5 eV": 0.36}, "shares_at_the_fermi_level_percent": {"Al 3p": 51, "Ba 5d": 27, "In 5p": 5, "Ag 4d": 4, "In 5s": 1, "the rest": 12}, "states_at_the_fermi_level_per_eV_per_atom_of_its_element": {"Ba 5d": 0.69, "Ag 4d": 0.066, "In 5s": 0.034, "In 5p": 0.26, "Al 3p": 0.65}}, "ground_state": {"method": "r²SCAN", "program": "our DFT code", "energy_above_hull_meV_per_atom": 95, "magnetic_order": "none"}, "notes_on_the_results": {"notes": ["Within 1.5 eV of the Fermi level the density of states, per eV and atom and averaged over about 0.1 eV, is highest (0.64) at −0.25 eV. It stays above half of that from −1.88 to +0.97 eV, which reaches beyond those 1.5 eV. Within 1.5 eV of the Fermi level it is lowest (0.24) at the upper end of that range."]}, "run_times": {"this_property": ["Our DFT code, r²SCAN single point with density of states, 2 runs (10 atoms, 192 k-points, 1,176-point k-mesh for the density of states): 23 to 26 s each on 16 vCPUs (AMD EPYC).", "Of these, the runs added for the analysis of the shells (methods run: r²SCAN) used 6.9 vCPU-minutes.", "Of these, the runs added for the analysis of the Fermi level (methods run: r²SCAN) used 6.1 vCPU-minutes.", "A calculation may also rest on runs that weren't added for it."]}}